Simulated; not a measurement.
{"formula": "BaAu2SnSb", "space_group": "I-4m2", "property": "Mössbauer parameters", "of": {"nucleus": "197Au"}, "method": {"name": "r²SCAN+rVV10", "program": "dft", "known_error": "Those of linear gold(I) were 11 to 38% too small, and those of square-planar gold(III) up to 1.9 mm/s off, most of all where the measured one is near zero."}, "notes": ["Spin–orbit coupling is left out, which can move the gradients at and beside Au, Sn and Sb. In our tests it moved some heavy elements' by next to nothing, and Bi's in Bi₂Se₃ by over half.", "The line was fitted to shifts from −1.47 to +2.45 mm/s, so one outside that range may be further off."], "structure": {"cell": {"a": 4.759, "c": 11.637}, "sites": [["Ba", "2a", 0, 0, 0], ["Au", "4e", 0, 0, 0.3827], ["Sn", "2c", 0, 0.5, 0.25], ["Sb", "2d", 0, 0.5, 0.75]], "relaxed_in": "r²SCAN+rVV10", "starting_structure": "a calculated one from the Alexandria database"}, "values": {"sites": {"Au": {"isomer_shift_mm_per_s": null, "quadrupole_splitting_mm_per_s": -1.37, "Vzz_1e21_V_per_m2": -12.8, "asymmetry": 0.26, "Vzz_axis": "along c (towards a neighbouring Au)"}}}, "ground_state": {"method": "r²SCAN+rVV10", "program": "dft", "energy_above_hull_meV_per_atom": 94, "magnetic_order": "none"}, "notes_on_the_results": {"notes": ["The parameters are for atoms at rest. Velocities are for the γ ray of 77.3 keV. The splitting has the sign of eQVzz, for the ground level's tabulated quadrupole moment Q of +547 mb (Stone, IAEA, INDC(NDS)-0833, 2021).", "At Au the isomer shift comes out as +3.11 mm/s.", "By Löwdin's projections in the DFT code, Au's d orbitals hold 9.64 electrons, and dxy + dx²−y² − (dxz + dyz)/2 − dz² is −0.03, with z along the axis of Vzz. These counts move charge from anions to cations, so they compare only between sites with like neighbours, and to about 0.03 electron. A positive imbalance makes Vzz more positive, but uneven p orbitals, which aren't counted, often outweigh it.", "The isomer shift is against a source in Pt, from the density at the nucleus by a straight line that is fitted to the measured shifts of 12 sites. It misses those by nearly a fifth of their range, so the shift isn't given as a value."]}, "run_times": {"this_property": ["r²SCAN+rVV10 single point with electric field gradients (5 atoms, 3,087 k-points): 44 s on 4 vCPUs (Intel Xeon).", "r²SCAN+rVV10 single point with electric field gradients on a coarser k-mesh as a check (5 atoms, 1,600 k-points): 45 s on 4 vCPUs (Intel Xeon).", "r²SCAN+rVV10 single point (5 atoms, 864 k-points): 51 s on 4 vCPUs (Intel Xeon).", "Together these used 9.3 vCPU-minutes."]}}